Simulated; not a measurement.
{"formula": "Ca3ZrSi2O9", "space_group": "P2_1/c", "property": "point defect", "of": {"defect": "Ca on Zr's site"}, "method": {"name": "HSE06 supercell at one k-point, with the atoms held where r²SCAN left them after a search in PBEsol, and corrected for its size", "program": "VASP 6.6.1, with our DFT code for the band gap and the permittivities, and pydefect 0.10.1 for the correction"}, "notes": ["Charges from +2 to −2 were calculated, in a supercell of 120 atoms whose images lie 12.6 Å apart. There, at one mean-value k-point, away from Γ, VASP relaxed 21 defect structures with PBEsol, and then, with r²SCAN, the best at each charge that the defect held. A relaxation stops, often at its first step in the second functional, once it is predicted to gain under 4 meV more in the first or 8 meV in the second, and that gain is counted. One that runs out of steps may have up to 50 meV left. The size correction (after Kumagai and Oba) uses a static permittivity of 10.1 to 12.6 by axis.", "The remaining notes are on the crystal's structure and ground state.", "The gap in r²SCAN is typically 20 to 30% too narrow, by our tests."], "caution": "Some of these results are doubtful; see the notes after them.", "structure": {"cell": {"a": 7.374, "b": 10.181, "c": 10.425, "beta": 91.09}, "sites": [["Ca", "4e", 0.1183, 0.1721, 0.0883], ["Ca", "4e", 0.3646, 0.0788, 0.3871], ["Ca", "4e", 0.3732, 0.6955, 0.4003], ["Zr", "4e", 0.1228, 0.5643, 0.1149], ["Si", "4e", 0.1674, 0.6234, 0.6833], ["Si", "4e", 0.4017, 0.1352, 0.809], ["O", "4e", 0.0856, 0.0047, 0.2532], ["O", "4e", 0.095, 0.111, 0.511], ["O", "4e", 0.1063, 0.7363, 0.2436], ["O", "4e", 0.1418, 0.6191, 0.5308], ["O", "4e", 0.3061, 0.5002, 0.2631], ["O", "4e", 0.3425, 0.6083, 0.0154], ["O", "4e", 0.3557, 0.235, 0.2246], ["O", "4e", 0.3792, 0.1679, 0.9585], ["O", "4e", 0.3834, 0.6063, 0.7265]], "relaxed_in": "r²SCAN", "starting_structure": "a measured one from the Crystallography Open Database"}, "values": {"stable_charges": null, "transition_levels": null}, "ground_state": {"method": "r²SCAN", "program": "our DFT code", "energy_above_hull_meV_per_atom": 0, "magnetic_order": "none"}, "notes_on_the_results": {"notes": ["VASP then ran HSE06 on five of the defect's structures and on the perfect cell, with the atoms held. Those are the states that were stable in r²SCAN or might become so, and the hybrid hasn't tested any other charge. The valence-band top is the perfect cell's highest level, moved by r²SCAN's step from its k-point to the true top, and the gap of 6.3 eV is HSE06's by our DFT code.", "Its levels in HSE06 aren't settled, since not every run finished soundly.", "Counting from the valence-band top, the study from r²SCAN's energies, in the same gap, has (+1/−1) at 1.24 eV; (−1/−2) at 1.93 eV. Not all of that study's levels are settled.", "These further numbers aren't settled. By HSE06's own states, at +1, 0, −1 and −2, (+1/−1) lies 1.40 eV above the valence-band top, and (−1/−2) lies 1.95 eV above the valence-band top."], "on_the_method": {"known_error": "This sort of defect wasn't checked systematically, but donors' levels deeper than 0.1 eV were 0.3 eV from measured ones on average, and anion vacancies' 0.5 eV."}}, "run_times": {"this_property": ["Our DFT code, r²SCAN single point (60 atoms, 12 k-points): 11 s on 16 vCPUs (AMD EPYC).", "Our DFT code, HSE06 single point with band energies (60 atoms, 12 k-points, bands at 4 k-points): 5.7 min on 32 vCPUs (AMD EPYC).", "Our DFT code, r²SCAN single point with band energies (60 atoms, 36 k-points, bands at 4 k-points): 20 s on 16 vCPUs (AMD EPYC).", "Our DFT code, r²SCAN DFPT Γ-point phonons, permittivity and Born charges with their ground state (60 atoms, 12 k-points, further k-points of its own for the field's response): 5.7 min on 16 vCPUs (AMD EPYC).", "pydefect, finite-size charge corrections, 23 runs: 2 to 4 s each on 4 vCPUs, summing to 59 s.", "Its runs, timed or not, include those on the perfect crystal, and the semilocal search for the defect's structures."]}}